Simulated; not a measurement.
{"formula": "BaSn2Te3", "space_group": "Pmc2_1", "property": "band gap", "method": {"name": "HSE06, without phonons or spin–orbit coupling, but for the values that name the coupling", "program": "dft", "known_error": "In our tests on 27 semiconductors to which it gave under 1 eV, HSE06 missed the measured gap by 0.2 eV on average."}, "notes": ["HSE06's band edges were sought on its k-mesh, at points where the ground state's bands lie at or near their edges, and where its own levels pointed to a narrower gap. So a place that symmetry doesn't fix is usually taken from those bands, and is only rough.", "The change that spin–orbit coupling makes to the gap is from HSE06 made self-consistent with it.", "In our tests on 16 gaps under 4 eV, HSE06 with the coupling was 0.2 eV narrower than measured on average, and it can be 1 eV narrower in an ionic crystal.", "Coordinates of k are in the reciprocal axes of the conventional cell."], "values": {"band_gap_eV": 0.92, "gap_type": "indirect", "valence_top_at": "near k = (0.19, 0.21, 0)", "conduction_bottom_at": "Γ", "least_direct_gap_eV": 0.97, "least_direct_gap_at": "Γ", "band_gap_with_spin_orbit_eV": 0.84, "least_direct_gap_with_spin_orbit_eV": 0.91}, "structure": {"cell": {"a": 4.42, "b": 11.832, "c": 8.102}, "sites": [["Ba", "2a", 0, 0.1312, 0], ["Sn", "2a", 0, 0.1827, 0.4575], ["Sn", "2b", 0.5, 0.4934, 0.4932], ["Te", "2a", 0, 0.3756, 0.6815], ["Te", "2b", 0.5, 0.0679, 0.6792], ["Te", "2b", 0.5, 0.2997, 0.2246]], "relaxed_in": "r²SCAN+rVV10", "starting_structure": "a calculated one from the Alexandria database"}, "ground_state": {"method": "r²SCAN+rVV10", "program": "dft", "energy_above_hull_meV_per_atom": 55, "band_gap_eV": 0.74, "band_gap_with_spin_orbit_eV": 0.67, "magnetic_order": "none"}, "notes_on_the_results": {"notes": ["At their nearest, the two edges' k-points lie 0.30 Å⁻¹ apart."]}, "run_times": {"this_property": ["HSE06 single point with band energies (12 atoms, 54 k-points, bands at 9 k-points): 44 s on 32 vCPUs (Intel Xeon).", "HSE06 single point with band energies (12 atoms, 8 k-points, bands at 1 k-point): 21 s on 16 vCPUs (Intel Xeon).", "HSE06+SOC single point with band energies (12 atoms, 8 k-points, bands at 1 k-point): 93 s on 32 vCPUs (Intel Xeon).", "Together these used 79 vCPU-minutes."]}}